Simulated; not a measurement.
{"formula": "Ca2Ni3GaAs4", "space_group": "P-4m2", "property": "relaxed structure and formation energy", "method": {"name": "r²SCAN", "program": "dft", "known_error": "On compounds other than oxides and halides in our tests, it missed measured formation enthalpies by 0.06 eV per atom and volumes by 1.6% on average. Its competing phases and elements may have used any of our builds. Put on one zero, their energies agreed within 0.13 meV per atom in nine of ten, but about one magnetic run in fifty ended in another state."}, "notes": ["A learned potential took the relaxation's first steps, and DFT finished it. No distortion of lower symmetry was looked for, except any that an order of spins or orbitals brings, so the crystal may be unstable against one.", "The hull is built from a list of measured and predicted phases of these elements, in the same method. Most of those were relaxed by a learned potential and then loosely by DFT, which in a few left the potential's cell as it was.", "In our tests the cohesive energies of 22 transition metals missed by 0.4 eV per atom on average, and a compound carries its elements' errors in proportion.", "The states at the Fermi level are averaged over about 0.1 eV.", "A label such as Ni1 counts that element's sites, in the structure's order.", "Our list of phases has no other structure of this formula, so none was compared."], "structure": {"cell": {"a": 4.16, "c": 9.871}, "sites": [["Ca", "2g", 0, 0.5, 0.2634], ["Ni", "1a", 0, 0, 0], ["Ni", "2g", 0, 0.5, 0.6163], ["Ga", "1b", 0.5, 0.5, 0], ["As", "1c", 0.5, 0.5, 0.5], ["As", "1d", 0, 0, 0.5], ["As", "2g", 0, 0.5, 0.8531]], "relaxed_in": "r²SCAN", "before_relaxation": {"source": "a calculated one from the Alexandria database", "space_group": "P-4m2", "cell": {"a": 4.214, "c": 9.939}, "sites": [["Ca", "2g", 0, 0.5, 0.2618], ["Ni", "1a", 0, 0, 0], ["Ni", "2g", 0, 0.5, 0.6169], ["Ga", "1b", 0.5, 0.5, 0], ["As", "1c", 0.5, 0.5, 0.5], ["As", "1d", 0, 0, 0.5], ["As", "2g", 0, 0.5, 0.8535]]}}, "values": {"formation_energy_eV_per_atom": -0.636, "energy_above_hull_meV_per_atom": 112, "cohesive_energy_eV_per_atom": 3.88, "band_gap_eV": 0.0, "states_at_fermi_level_per_eV_per_atom": 0.45, "unenhanced_sommerfeld_coefficient_mJ_per_K2_per_mol_of_atoms": 1.06, "density_g_per_cm3": 6.08, "volume_Å3_per_atom": 17.08, "magnetic_order": "none", "dimensions_of_bonding": 3, "is_polar": false, "nearest_neighbours_Å": {"Ni–As": 2.34, "Ga–As": 2.54, "Ca–As": 3.13}, "neighbours": {"Ca": "8 As (4 at 3.13 and 4 at 3.16 Å) and 4 Ni at 3.17 Å", "Ni1": "4 As at 2.54 Å and 4 Ga at 2.94 Å [NiAs₄ tetrahedron]", "Ni2": "5 As (1 at 2.34 and 4 at 2.38 Å) [distorted NiAs₅ square pyramid]", "Ga": "4 As at 2.54 Å and 4 Ni at 2.94 Å [GaAs₄ tetrahedron]", "As1 and As2": "4 Ni at 2.38 Å and 4 Ca at 3.13 Å", "As3": "3 Ni (1 at 2.34 and 2 at 2.54 Å), 2 Ga at 2.54 Å and 4 Ca at 3.16 Å"}, "shortest_distances_of_other_pairs_Å": {"Ca–Ga": 3.33, "Ni–Ni": 3.73}, "lowest_mixture_of_other_formulas": [{"formula": "CaNi2As2", "space_group": "I4/mmm", "share_of_atoms": 0.702, "formation_energy_eV_per_atom": -0.726, "structure_is_from": "the Materials Project"}, {"formula": "Ca5Ga2As6", "space_group": "Pbam", "share_of_atoms": 0.155, "formation_energy_eV_per_atom": -1.132, "structure_is_from": "the Materials Project"}, {"formula": "GaAs", "space_group": "F-43m", "share_of_atoms": 0.095, "formation_energy_eV_per_atom": -0.454, "structure_is_from": "the Materials Project"}, {"formula": "Ni2Ga3", "space_group": "P-3m1", "share_of_atoms": 0.048, "formation_energy_eV_per_atom": -0.426, "structure_is_from": "the Materials Project"}], "energy_above_that_mixture_meV_per_atom": 112}, "notes_on_the_results": {"notes": ["Through its 8 As, Ca shares faces with 4 Ca and 5 Ni, edges with 4 Ca, 2 Ni and 2 Ga, and corners with 4 Ca, 8 Ni and 4 Ga. Through its 4 As, Ni1 shares edges with 4 Ca and 4 Ga, and corners with 8 Ca and 8 Ni (Ni–As–Ni 110 to 125°). Through its 5 As, Ni2 shares faces with 5 Ca, edges with 4 Ni, and corners with 4 Ca, 6 Ni (Ni–As–Ni 122 to 125°) and 2 Ga. Through its 4 As, Ga shares edges with 4 Ca and 4 Ni, and corners with 8 Ca, 4 Ni and 4 Ga (Ga–As–Ga 110°).", "The formation energy is relative to fcc Ca, ferromagnetic fcc Ni, α-Ga and black As (not its usual form).", "No lower state came from starting with parallel or opposed spins."]}, "run_times": {"relaxation_and_ground_state": ["The learned potential PET-OMat, first guess at the structure, which DFT may not use (10 atoms): 7 s on 4 vCPUs (Intel Xeon).", "r²SCAN single point, 11 runs: from 15 s (10 atoms, 196 k-points, light settings) to 62 s (20 atoms, 98 k-points, spin-polarised, light settings) on 4 vCPUs (Intel Xeon), summing to 6.2 min.", "r²SCAN single point (20 atoms, 108 k-points, spin-polarised, light settings): 27 s on 16 vCPUs (Intel Xeon).", "r²SCAN relaxation (10 atoms, 256 k-points, 5 steps): 10 s on 16 vCPUs (AMD EPYC).", "r²SCAN single point with band energies (10 atoms, 256 k-points, bands at 144 k-points): 24 s on 16 vCPUs (Intel Xeon).", "Together these used 42 vCPU-minutes."]}}